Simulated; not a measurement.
{"formula": "SrMgP3O2N5", "space_group": "P2_1/c", "property": "point defect", "of": {"defect": "O vacancy", "site": ["O", "4e", 0.2788, 0.55, 0.4502]}, "method": {"name": "DD-RSH-CAM supercell at one k-point, with the atoms held where r²SCAN left them after a search in PBEsol, and corrected for its size", "program": "VASP 6.6.1, with our DFT code for the band gap and the permittivities, and pydefect 0.10.1 for the correction", "known_error": "Seven anion vacancies' levels were 0.2 eV from measured ones on average."}, "notes": ["In our tests on nine oxides of Zn, Cd or main-group metals, DD-RSH-CAM's gap was always wider than the measured one, by 0.7 eV on average. So this gap may be too wide, and levels may lie nearer one edge or both than is given.", "The remaining notes are on the crystal's structure and ground state.", "The gap in r²SCAN is typically 20 to 30% too narrow, by our tests."], "caution": "Some of these results are doubtful; see the notes after them.", "values": {"host_band_gap_eV": 6.94, "stable_charges": null, "transition_levels": [{"charges": "+2/0", "above_valence_band_eV": 2.3, "below_conduction_band_eV": 4.64}, {"charges": "0/-2", "above_valence_band_eV": null, "below_conduction_band_eV": null}]}, "structure": {"cell": {"a": 6.942, "b": 6.622, "c": 13.954, "beta": 118.42}, "sites": [["Sr", "4e", 0.0188, 0.2457, 0.3935], ["Mg", "4e", 0.4797, 0.0065, 0.115], ["P", "4e", 0.2242, 0.2406, 0.7102], ["P", "4e", 0.2408, 0.7245, 0.9116], ["P", "4e", 0.4366, 0.5172, 0.1195], ["O", "4e", 0.2125, 0.0917, 0.1298], ["O", "4e", 0.2788, 0.55, 0.4502], ["N", "4e", 0.0142, 0.6997, 0.7992], ["N", "4e", 0.2295, 0.5822, 0.0029], ["N", "4e", 0.3243, 0.0239, 0.6971], ["N", "4e", 0.3911, 0.2046, 0.3381], ["N", "4e", 0.4478, 0.6889, 0.8898]], "relaxed_in": "r²SCAN", "starting_structure": "a calculated one from the Materials Project"}, "ground_state": {"method": "r²SCAN", "program": "our DFT code", "energy_above_hull_meV_per_atom": 0, "magnetic_order": "none"}, "notes_on_the_results": {"notes": ["Charges from +2 to −2 were calculated, in a supercell of 96 atoms whose images lie 9.6 Å apart. There, at one mean-value k-point, away from Γ, VASP relaxed ten defect structures with PBEsol, and then, with r²SCAN, the best at each charge that the defect held. A relaxation stops, often at its first step in the second functional, once it is predicted to gain under 4 meV more in the first or 8 meV in the second, and that gain is counted. One that runs out of steps may have up to 50 meV left. The size correction (after Kumagai and Oba) uses a static permittivity of 9.3 to 10.6 by axis. Of two sites it is on the one that is lowest at a charge of +2, by 0.90 eV in PBEsol. Its other charges were started only there, and on another site its levels may differ.", "VASP then ran DD-RSH-CAM on five of the defect's structures and on the perfect cell, with the atoms held. Those are the states that were stable in r²SCAN or might become so, and the hybrid hasn't tested any other charge. The valence-band top is the perfect cell's highest level, moved by r²SCAN's step from its k-point to the true top, and the gap of 6.9 eV is DD-RSH-CAM's by our DFT code. DD-RSH-CAM's share of exact exchange falls from 100% at short range to 28% at long range, which is the inverse of the crystal's electronic permittivity, and is half way between at 0.3 Å.", "The study in r²SCAN has these doubts. At a charge of −2, but for the move of the conduction-band bottom to HSE06's, electrons are bound hardly more deeply than in the perfect crystal, if at all, and may lie on the host. So that charge isn't counted. With the Fermi level at the conduction-band bottom, N on O's site and a distant vacancy of N together cost 2.9 eV less, so there this vacancy may turn into such a pair. Whether a charge more negative than 0 is stable isn't known, since that turns on an energy that this method can't give. The hybrid ran only on its structures, so a level beside a charge of −2 isn't settled here either.", "As the Fermi level rises through the gap, the defect's charge seems to go from +2 to 0, then −2. (+2/0) lies 2.30 eV above the valence-band top and 4.64 eV below the conduction-band bottom. It takes more than one electron at once, but there the charge +1 lies 0.05 eV higher, so near that a negative U isn't shown. (0/−2) isn't settled, and came out 6.23 eV above the valence-band top and 0.71 eV below the conduction-band bottom. It takes more than one electron at once (negative U), and there the charge −1 lies 0.14 eV higher.", "Counting from the valence-band top, the study from r²SCAN's energies, in HSE06's gap of 5.6 eV, has (+2/+1) at 1.39 eV; (+1/0) at 1.42 eV; (0/−2) at 5.25 eV. That puts (+2/+1) 4.22 eV, (+1/0) 4.20 eV and (0/−2) 0.36 eV below HSE06's conduction-band bottom. Not all of that study's levels are settled.", "At a charge of +2, its nearest P (at first 1.57 Å away) moves about 0.85 Å outwards. At a charge of 0, its nearest P (at first 1.57 Å away) moves about 0.2 Å inwards. At a charge of −2, its nearest P (at first 1.57 Å away) moves about 0.55 Å inwards.", "At a charge of +1, DD-RSH-CAM leaves a force of 1.4 eV/Å, net of any in the perfect cell, on an atom of a localised state that misses being stable by 0.05 eV, so that state might gain up to some tenths of an eV by relaxing."]}, "run_times": {"this_property": ["Our DFT code, r²SCAN DFPT permittivity and Born charges with their ground state (48 atoms, 18 k-points, further k-points of its own for the field's response): 35 s on 16 vCPUs (AMD EPYC).", "Our DFT code, RPA@r²SCAN dielectric matrix at one q-point with its ground state (48 atoms, 2 k-points, 2,354 empty bands, 100 eV screening cutoff): 2.7 min on 16 vCPUs (Intel Xeon).", "Our DFT code, DD-RSH-CAM single point (48 atoms, 8 k-points): 3.3 min on 16 vCPUs (Intel Xeon).", "Our DFT code, DD-RSH-CAM's screened stand-in single point with band energies (48 atoms, 8 k-points, bands at 1 k-point): 2.8 min on 16 vCPUs (Intel Xeon).", "Our DFT code, r²SCAN single point (48 atoms, 18 k-points): 12 s on 16 vCPUs (Intel Xeon).", "Our DFT code, HSE06 single point with band energies (48 atoms, 8 k-points, bands at 1 k-point): 92 s on 16 vCPUs (AMD EPYC).", "Our DFT code, r²SCAN single point with band energies (48 atoms, 36 k-points, bands at 4 k-points): 18 s on 16 vCPUs (Intel Xeon).", "Our DFT code, r²SCAN DFPT Γ-point phonons, permittivity and Born charges with their ground state (48 atoms, 18 k-points, further k-points of its own for the field's response): 2.3 min on 16 vCPUs (AMD EPYC).", "pydefect, finite-size charge corrections, 17 runs: 2 to 4 s each on 4 vCPUs, summing to 40 s.", "Its runs, timed or not, include those on the perfect crystal, and the semilocal search for the defect's structures."]}}